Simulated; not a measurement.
{"formula": "ZnMn2S4", "space_group": "Fd-3m", "property": "vacancy", "of": {"defect": "Zn vacancy", "charge": 0}, "method": {"name": "r²SCAN supercell, relaxed in a fixed cell", "program": "dft", "known_error": "In 25 pure metals the vacancy's energy was 0.3 eV from the measured one on average and up to 1.1 eV off; no alloy or metallic compound was checked, and of magnetic compounds only two oxides, whose O vacancies were 0.3 and 0.9 eV too high."}, "notes": ["It is in a ferromagnetic supercell of 56 atoms that repeats every 10.1 Å.", "In the compound the chemical potential of Zn is at most its element's, and wherever it is lower, the vacancy costs less by as much.", "The remaining notes are on the crystal's structure and ground state.", "Without a U, r²SCAN can turn an insulating sulfide or selenide with moments into a metal, as r²SCAN did GaV₄S₈ in our tests, though most such metals had no gap in HSE06 either.", "r²SCAN can give a metal moments that are too large, or that the real one lacks, and can choose the wrong order."], "caution": "The crystal's structure or ground state is in some doubt; see the notes after the results.", "values": {"formation_energy_with_its_atom_put_in_its_element_eV": 2.1, "the_same_with_no_atom_moved_eV": 2.28, "element_as": "hcp Zn (space group P6_3/mmc)", "change_of_net_moment_muB": -2.0}, "structure": {"origin_choice": 2, "cell": {"a": 10.114}, "sites": [["Zn", "8a", 0.125, 0.125, 0.125], ["Mn", "16d", 0.5, 0.5, 0.5], ["S", "32e", 0.2579, 0.2579, 0.2579]], "relaxed_in": "r²SCAN", "starting_structure": "a calculated one from the Materials Project"}, "ground_state": {"method": "r²SCAN", "program": "dft", "energy_above_hull_meV_per_atom": 39, "magnetic_order": "ferromagnetic"}, "notes_on_the_results": {"notes": ["Relaxing moves the nearest atoms: 4 S by 0.05 Å outwards.", "A learned potential (PET-OMat) gave DFT its first guess. It also pushed the atoms around this vacancy to look for other minima, and the lowest that it reached in that way led DFT to a higher form. Also relaxed: the same site from a pushed guess, 0.50 eV higher (its largest move is Zn's 2.19 Å and its shortest new contact is S–Zn at 2.52 Å). That comparison is only on the relaxation's coarser k-points.", "The remaining notes are on the crystal's structure and ground state.", "The Mn ions lie on a symmetry axis and, by a rough count from the net moment, may have their d level partly filled, and no run started from a Jahn–Teller distortion that alternates from ion to ion. So r²SCAN could have missed a gap that needs such a distortion, or an order of the orbitals or charges."]}, "run_times": {"this_property": ["The learned potential PET-OMat, relaxations of a supercell with a vacancy (55 atoms, 1 defect position): 34 s on 16 vCPUs (AMD EPYC).", "r²SCAN relaxation in a fixed cell, 3 runs (3×3×3 k-mesh, spin-polarised, 4 steps): from 31 s (56 atoms) to 44 s (55 atoms) on 16 vCPUs (AMD EPYC), summing to 2.0 min.", "r²SCAN single point, 2 runs (14 atoms, spin-polarised): 12 s (108 k-points) and 21 s (8×8×8 k-mesh) on 4 vCPUs (Intel Xeon 6975P-C).", "r²SCAN single point, 2 runs (55 atoms, spin-polarised): 22 s (3×3×3 k-mesh) and 76 s (128 k-points) on 16 vCPUs (AMD EPYC).", "Together these used 69 vCPU-minutes.", "Its runs, timed or not, include those on the perfect crystal, but not any shared ones behind its element's energy."]}}